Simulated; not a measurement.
{"formula": "NaCoGaF6", "space_group": "P-31c", "property": "relaxed structure and formation energy", "method": {"name": "r²SCAN+U (U = 2.3 eV on Co)", "program": "dft", "known_error": "On oxides and halides with a U in our tests, it missed measured formation enthalpies by 0.03 eV per atom and volumes by 1% on average. Its competing phases and elements may have used any of our builds. Put on one zero, their energies agreed within 0.13 meV per atom in nine of ten, but about one magnetic run in fifty ended in another state."}, "notes": ["A learned potential took the relaxation's first steps, and DFT finished it. No distortion of lower symmetry was looked for, except any that an order of spins or orbitals brings, so the crystal may be unstable against one.", "The hull is built from a list of measured and predicted phases of these elements, in the same method. Most of those were relaxed by a learned potential and then loosely by DFT, which in a few left the potential's cell as it was.", "The energies of the metals with a U, and of O₂, F₂ and Cl₂, each have a shift that is fitted to measured formation enthalpies.", "In our tests on fluorides of Cr and Co, the method favoured the metal's higher valence by about 0.2 eV per metal atom, which bears on the energy above the hull.", "The formation energy is relative to bcc Na, Co's fitted energy, α-Ga and F₂'s fitted energy.", "Our list of phases has no other structure of this formula, so none was compared.", "In our tests on five chlorides and bromides, the gap in r²SCAN with a U was up to 1.5 eV too narrow. We have tested no fluoride, whose gap may be several eV too narrow.", "r²SCAN+U can choose the wrong magnetic order, or give one to a crystal that really has none."], "caution": "Some of these results are doubtful; see the notes after them.", "structure": {"cell": {"a": 5.223, "c": 9.544}, "sites": [["Na", "2b", 0, 0, 0], ["Co", "2c", "1/3", "2/3", 0.25], ["Ga", "2d", "2/3", "1/3", 0.25], ["F", "12i", 0.0215, 0.3699, 0.6413]], "relaxed_in": "r²SCAN+U (U = 2.3 eV on Co)", "before_relaxation": {"source": "a calculated one from the Alexandria database", "space_group": "P-31c", "cell": {"a": 5.294, "c": 9.812}, "sites": [["Na", "2b", 0, 0, 0], ["Co", "2c", "1/3", "2/3", 0.25], ["Ga", "2d", "2/3", "1/3", 0.25], ["F", "12i", 0.0193, 0.3706, 0.6424]]}}, "values": {"formation_energy_eV_per_atom": -2.779, "energy_above_hull_meV_per_atom": 4, "band_gap_eV": 4.04, "gap_is_direct": false, "least_direct_gap_eV": 4.09, "density_g_per_cm3": 3.91, "volume_Å3_per_atom": 12.52, "magnetic_order": "ferromagnetic", "kind_of_order_is_decided_in_this_method": false, "net_moment_μB_per_formula_unit": 3.0, "dimensions_of_bonding": 3, "is_polar": false, "nearest_neighbours_Å": {"Ga–F": 1.9, "Co–F": 2.05, "Na–F": 2.31}, "neighbours": {"Na": "6 F at 2.31 Å [NaF₆ octahedron]", "Co": "6 F at 2.05 Å [CoF₆ octahedron, angles 77 to 97°]", "Ga": "6 F at 1.90 Å [GaF₆ octahedron, angles 84 to 93°]", "F": "1 Ga at 1.90 Å, 1 Co at 2.05 Å (Ga–F–Co 100°) and 1 Na at 2.31 Å"}, "shortest_distances_of_other_pairs_Å": {"Co–Ga": 3.02, "Na–Co": 3.85, "Na–Ga": 3.85}, "lowest_mixture_of_other_formulas": [{"formula": "NaGaF4", "space_group": "Pbcn", "share_of_atoms": 0.667, "formation_energy_eV_per_atom": -2.993, "structure_is_by_analogy": true}, {"formula": "CoF2", "space_group": "P4_2/mnm", "share_of_atoms": 0.333, "formation_energy_eV_per_atom": -2.363, "structure_is_from": "the Materials Project"}], "energy_above_that_mixture_meV_per_atom": 4}, "notes_on_the_results": {"notes": ["The lowest orders that were compared lie within 1 meV per magnetic atom of each other, so in this method the crystal would order only below about 10 K, if at all, unless other pairs of spins couple more strongly.", "Through its 6 F, Na shares corners with 6 Co and 6 Ga. Through its 6 F, Co shares edges with 3 Ga, and corners with 6 Na. Through its 6 F, Ga shares edges with 3 Co, and corners with 6 Na.", "The magnetic order is undecided, since the lowest states are too close to rank with confidence.", "Occupations of the d shells' natural orbitals, out of 1 for each spin, with U = 2.3 eV on Co: Co, majority 1.00 × 5 and minority 1.00 × 2, 0.09 × 2, 0.02.", "The electrons with a U may settle in several states, and this is the lowest that a search found in this cell.", "The band gap is indirect, from M to Γ. Both edges of the gap belong to the minority spin. The least direct gap within one spin lies at Γ."]}, "run_times": {"relaxation_and_ground_state": ["The learned potential PET-OMat, first guess at the structure, which DFT may not use (18 atoms): 13 s on 4 vCPUs (AMD EPYC).", "r²SCAN+U single point, 9 runs (18 atoms, spin-polarised): from 18 s (32 k-points, light settings) to 31 s (100 k-points, light settings) on 4 vCPUs (Intel Xeon), summing to 3.5 min.", "r²SCAN+U single point, 6 runs (spin-polarised): from 10 s (36 atoms, 50 k-points, light settings) to 29 s (36 atoms, 48 k-points, light settings) on 16 vCPUs (Intel Xeon), summing to 2.0 min.", "r²SCAN+U search for the lowest filling of the orbitals, 2 runs (18 atoms, 12 k-points, spin-polarised, light settings): 16 s to 6.5 min each on 4 vCPUs (Intel Xeon).", "r²SCAN+U relaxation (18 atoms, 48 k-points, spin-polarised, 7 steps): 19 s on 16 vCPUs (Intel Xeon).", "r²SCAN+U single point (18 atoms, 48 k-points, light settings): 14 s on 4 vCPUs (Intel Xeon).", "r²SCAN+U single point with band energies, 2 runs (18 atoms, 196 k-points, spin-polarised): 16 s (bands at 9 k-points) and 18 s (bands at 53 k-points) on 16 vCPUs (Intel Xeon).", "Together these used 89 vCPU-minutes."]}}